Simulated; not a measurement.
{"formula": "Eu2Co2GeC", "space_group": "Immm", "property": "electric field gradients and quadrupole couplings", "method": {"name": "r²SCAN", "program": "dft", "known_error": "In our tests on 74 crystals, none a known magnet or with a U, 83 quadrupole couplings lay typically 10% from the measured ones, but small ones can be far off, and in four salts with nearly degenerate d orbitals Fe's Mössbauer splittings were mostly 1.6 to 3 times too large."}, "notes": ["The gradients are for atoms at rest. Vzz is the tensor's principal value of largest size. A coupling is the size of eQVzz/h, for the isotope's tabulated quadrupole moment Q (Stone, IAEA, INDC(NDS)-0833, 2021).", "Spin–orbit coupling is left out, which can move the gradients at and beside Eu. In our tests it moved some heavy elements' by next to nothing, and Bi's in Bi₂Se₃ by over half.", "We haven't compared a gradient at Eu with measurement, so the known error doesn't cover it.", "The gradients are those of the magnetic state, whose order, uneven filling of the orbitals or slight distortion can give a site a gradient or an asymmetry that the structure's symmetry forbids. Where it makes a site's atoms differ, the largest is given. An NQR line leaves out the hyperfine field of that order, which would split it.", "The remaining notes are on the crystal's structure and ground state.", "r²SCAN puts Eu's filled 4f levels too high, which narrows the gap of a compound of divalent Eu or closes it, and its volume can be 5% too small. It also binds trivalent Eu too weakly, by about 0.6 eV for each Eu atom beyond its usual error, in our test against measurement. r²SCAN puts the magnetic metals Cr, Fe and Co too low in energy beside many of their compounds, so one that has been made can seem unstable, most of all where that element is among its competing phases.", "A non-collinear magnetic order, of which none was calculated, may be lower.", "r²SCAN can give a metal moments that are too large, or that the real one lacks, and can choose the wrong order."], "caution": "Some of these results are doubtful; see the notes after them.", "structure": {"cell": {"a": 4.041, "b": 6.013, "c": 9.057}, "sites": [["Eu", "4i", 0, 0, 0.3113], ["Co", "4g", 0, 0.2069, 0], ["Ge", "2b", 0, 0.5, 0.5], ["C", "2d", 0.5, 0, 0.5]], "relaxed_in": "r²SCAN", "starting_structure": "a calculated one, made by putting other elements into a structure from the Materials Project or the Crystallography Open Database and relaxing it with the learned potential PET-OMat"}, "values": {"sites": {"Eu": {"Vzz_1e21_V_per_m2": 13.9, "asymmetry": 0.56, "isotope": "151Eu", "quadrupole_coupling_size_MHz": 303, "highest_NQR_line_MHz": 86.3}, "Co": {"Vzz_1e21_V_per_m2": 3.8, "asymmetry": 0.7, "Vzz_axis": "along c", "isotope": "59Co", "quadrupole_coupling_size_MHz": 38.6, "highest_NQR_line_MHz": 7.83}, "Ge": {"Vzz_1e21_V_per_m2": -12.9, "asymmetry": 0.68, "isotope": "73Ge", "quadrupole_coupling_size_MHz": 60.9, "highest_NQR_line_MHz": 9.76}, "C": {"Vzz_1e21_V_per_m2": -3.5, "asymmetry": 0.08}}}, "ground_state": {"method": "r²SCAN", "program": "dft", "energy_above_hull_meV_per_atom": 62, "magnetic_order": "antiferromagnetic"}, "notes_on_the_results": {"notes": ["By Löwdin's projections, Co's d orbitals hold 7.83 electrons, and dxy + dx²−y² − (dxz + dyz)/2 − dz² is −0.27, with z along the axis of Vzz. These counts move charge from anions to cations, so they compare only between sites with like neighbours, and to about 0.03 electron. A positive imbalance makes Vzz more positive, but uneven p orbitals, which aren't counted, often outweigh it.", "At Eu, Ge and C, a coarser mesh of k-points may change the gradient by up to a quarter, or by 0.04 × 10²¹ V/m² where it is small.", "The remaining notes are on the crystal's structure and ground state.", "In its magnetic order, a distortion shifts atoms by up to 0.03 Å, which is averaged out in the structure that is given."]}, "run_times": {"this_property": ["r²SCAN single point with electric field gradients, 2 runs (12 atoms, spin-polarised): 2.8 min (384 k-points) and 5.5 min (960 k-points) on 16 vCPUs (Intel Xeon).", "r²SCAN single point (12 atoms, 512 k-points, spin-polarised): 5.4 min on 16 vCPUs (Intel Xeon).", "Together these used 3.7 vCPU-hours."]}}